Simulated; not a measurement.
{"step": "Ta(NH2)Cl* → Ta(NH)Cl* + H*", "face": "ε-TaN(10-11)", "about": "Part of a network of reactions for the thermal atomic layer deposition of TaN on itself. The slab was cut from the crystal at rev-vdW-DF2's lattice (a = 5.210, c = 2.913 Å), and is 9.2 Å thick, with its lowest 58% of atoms held and N outermost. In rev-vdW-DF2 it had the lowest surface energy of 12 endings with the film's own formula, of 4 low-index faces that aren't polar, each in its smallest cell. In rev-vdW-DF2's tests of this slab with Cl, CO and an adatom, a finer k-mesh than the energies' moved an energy of adsorption by up to 0.02 eV (0.7%), a wider cell (where the site was the same) by 0.006 eV (0.3%), and more held layers by 0.03 eV (1.1%), where the percentages are of those energies' mean size. Vibrations are taken on a rigid slab, so by the reduced mass the stretch of a bond to one of its N, other than H's, can be a quarter or more too low. The film is taken to be this form of the crystal, though it may grow in another, or be amorphous.", "method": "Plane-wave PAW DFT in our DFT code. rev-vdW-DF2 made the structures and vibrations, from starts that learned potentials proposed, and r²SCAN+rVV10, optB88-vdW and RPBE are single points on those structures. optB88-vdW is close kin to rev-vdW-DF2, so their agreement shows little, and RPBE has no dispersion, so it binds large fragments too weakly. A star marks what is adsorbed. Each fragment is alone in its cell on a clean face, where a film that grows is crowded and rough. Energies are electronic, with no zero-point energy unless they say so. The slab is Ta48N48, with its lowest 56 atoms held, in a cell of 1.12 nm² by 25 Å, with a dipole correction. Its k-mesh is 2×2 shifted for structures and 3×3 shifted for energies, which are extrapolated from a Gaussian smearing of 0.2 eV. Each energy had a search for lower electronic states. rev-vdW-DF2's also tested for a magnet, and the other methods have spin only where it found one. Wavenumbers are with the slab held still, so by the reduced mass the stretch of a bond to one of its atoms is too low, by up to about half where that atom is much the lighter. Reactants and products are each at their lowest found, and apart, from runs that aren't among those timed here. Atoms count as bonded within 1.22 times the sum of their covalent radii plus 0.1 Å, and hollows of different stacking aren't told apart.", "search": "The learned potential PET-MAD began 18 scans and 40 guesses with the bonds half made, and refined the lowest, which it also tried at 24 other places. Another learned potential climbed from 32 copies of the lowest tops. DFT tried 4 of the lowest paths, and a lower one may exist. Moves between sites and conformers are taken to be faster than the step. One calculator jumped between all these structures, which is the likely cause of any warning on its trajectory's energy.", "known_errors": ["Against 15 barriers of small molecules on Ru, Rh, Ir and NiAl, derived from measurements (three are those of functionals that match molecular beams, one of them RPBE), the mean absolute error was 0.41 eV (46% of the mean size) in rev-vdW-DF2, 0.50 (55%) in r²SCAN+rVV10, 0.35 (39%) in optB88-vdW and 0.16 (18%) in RPBE. On average rev-vdW-DF2 put the 7 from the gas 0.56 eV (77%) too low, the 5 splittings on the surface 0.29 eV (31%) too low and the 3 recombinations 0.28 eV (22%) too high. In rev-vdW-DF2, 29 differences between them of over 0.2 eV (0.87 on average) were 58% off, and 86% had the right sign. So rev-vdW-DF2 missed our pass mark (0.2 eV and 25%, with differences under 50% off and 85% right in sign). RPBE met it. Trends between faces are barely tested. No measured case had a halogen, a precursor or a large ligand, or was on Mo or a silicide.", "In all 26 whole reactions that were checked against tabulated enthalpies (of metal halides, carbonyls and RuO₄), all four methods put the way from the gaseous precursor to the film too far uphill, by a mean 1.6 to 1.9 eV a molecule (47% to 57% of the mean size). Their spread doesn't show this error, and how it's shared among the steps is unknown.", "A random 162 steps were searched again on PET-MAD alone, about three times as hard and from another seed. In rev-vdW-DF2 its top was over 0.1 eV lower (about 14% of a typical barrier) in 24, and that much higher in 11. Only 10 of the lower ones were converged saddles that lead to the products, and those were at most 0.5 eV lower.", "As a test of the program alone, VASP made r²SCAN+rVV10 single points on the same structures for 1099 steps of smaller fragments without spin. Its barriers differed from our DFT code's by a mean 0.004 eV (0.6% of their mean size), and by at most 0.03."], "outcome": "The top is a saddle that was converged on DFT's forces, with a negative curvature along its mode. DFT relaxations from its two sides gave the structures before and after it. Those could stop at 0.05 eV/Å, so either may be a shelf and no true minimum.", "top_above_the_reactants_eV": {"rev-vdW-DF2": 0.86, "r²SCAN+rVV10": 0.9, "optB88-vdW": 0.9, "RPBE": 0.97, "range": "0.11 eV, 12% of their mean size (0.04 eV without RPBE)"}, "reaction_energy_eV": {"rev-vdW-DF2": -0.98, "r²SCAN+rVV10": -1.07, "optB88-vdW": -1.05, "RPBE": -0.97, "range": "0.10 eV, 10% of their mean size (0.09 eV without RPBE)", "signs": "agree"}, "rates": {"about": "By transition-state theory, at kT/h over the highest in free energy of the top and the two sides, with no tunnelling, diffusion or count of equivalent paths. Where two fragments meet, a constant is per site, and is to be multiplied by both coverages. The adsorbate's atoms vibrate harmonically on a rigid slab, with imaginary modes and those under 50 cm⁻¹ raised to that, which understates the entropy of what is loosely bound.", "°C": [200, 300, 400], "forward": {"rev-vdW-DF2_zero_point_change_to_the_top_eV": -0.2, "rev-vdW-DF2_prefactor_over_the_top_at_300_°C_per_s": "6.9e+12", "log10_rate_constant_per_s": {"rev-vdW-DF2": [5.7, 7.0, 7.9], "r²SCAN+rVV10": [5.3, 6.7, 7.6], "optB88-vdW": [5.3, 6.6, 7.6], "RPBE": [4.5, 6.0, 7.1], "range": [1.2, 1.0, 0.8], "range_without_RPBE": [0.4, 0.4, 0.3]}}, "backward": {"rev-vdW-DF2_zero_point_change_to_the_top_eV": -0.08, "rev-vdW-DF2_prefactor_over_the_top_at_300_°C_per_s": "1.1e+13", "log10_rate_constant_per_s": {"rev-vdW-DF2": [-5.8, -2.5, -0.1], "r²SCAN+rVV10": [-7.1, -3.5, -1.0], "optB88-vdW": [-6.9, -3.4, -0.9], "RPBE": [-6.9, -3.4, -0.9], "range": [1.3, 1.0, 0.9], "range_without_RPBE": [1.3, 1.0, 0.9]}}}, "in_rev-vdW-DF2": {"apart": {"Ta(NH2)Cl*": "Ta to 2 N and 4 Ta; N to 1 Ta", "Ta(NH)Cl*": "Ta to 1 N and 4 Ta; N to 2 Ta", "H*": "H to 2 Ta"}, "along_the_path": {"before": {"eV_against_the_top_on_the_structures_mesh": -0.88, "parting_N3–H5_Å": 1.03, "bonded": "Ta to 2 N and 4 Ta; N to 1 Ta"}, "top": {"eV_against_the_top_on_the_structures_mesh": 0.0, "parting_N3–H5_Å": 1.43, "bonded": "Ta to 2 N and 4 Ta; N to 1 Ta; H to 2 Ta"}, "after": {"eV_against_the_top_on_the_structures_mesh": -0.84, "parting_N3–H5_Å": 2.56, "bonded": "Ta to 2 N and 4 Ta; N to 1 Ta; H to 3 Ta"}}, "at_the_top": {"bonds_to_the_slab_Å": {"Ta1–N(s)": [2.06, 2.15], "Ta1–Ta(s)": [2.83, 3.04, 3.17, 3.4], "N3–Ta(s)": [2.15], "H5–Ta(s)": [2.11, 2.25]}, "own_bonds_Å": {"Ta1–Cl2": 2.32, "Ta1–N3": 2.01, "N3–H4": 1.02}, "bader_charge_e": 0.02, "bader_charges_e": {"Ta1": 1.65, "Cl2": -0.61, "N3": -1.29, "H4": 0.39, "H5": -0.12}, "work_function_eV": {"clean": 4.28, "with_it": 4.55}, "d_band_centre_of_the_bonded_atoms_when_clean_eV": 0.95, "largest_move_of_a_slab_atom_Å": 0.1, "wavenumbers_cm-1": "1313i 34 68 99 128 158 224 357 468 607 653 745 911 1139 3408", "structure_Å": "Ta1 0.00 0.00 1.09; Cl2 -0.70 -0.31 3.27; N3 1.77 0.90 1.36; H4 2.35 1.07 2.19; H5 2.08 1.98 0.47; Ta(s) -1.55 0.18 -1.28; Ta(s) 0.43 2.76 -0.84; Ta(s) 0.45 -2.46 -0.85; N(s) 0.50 0.70 -0.88; Ta(s) 2.60 0.16 -0.47; N(s) -1.09 -1.43 0.08"}}, "run_times": ["a search for a fragment's poses with the learned potential PET-MAD (101 atoms): 572 s on 16 vCPUs (AMD EPYC).", "a search for a step's saddles with the learned potential PET-MAD (101 atoms): 1,389 s on 16 vCPUs (Intel Xeon).", "rev-vdW-DF2 search for a saddle and its ends in our DFT code, with the learned potential PET-MAD choosing the steps, 2 runs (101 atoms): 786 to 1,755 s each on 16 vCPUs (AMD EPYC, Intel Xeon).", "rev-vdW-DF2 relaxation of a slab in our DFT code (96 atoms): 72 s on 16 vCPUs (AMD EPYC).", "rev-vdW-DF2 single point on a slab in our DFT code, with a search for lower electronic states, 3 runs (96 to 101 atoms): 51 to 1,028 s each on 16 vCPUs (AMD EPYC, Intel Xeon).", "r²SCAN+rVV10 single point on a slab in our DFT code, with a search for lower electronic states, 2 runs (96 to 101 atoms): 490 to 514 s each on 16 vCPUs (Intel Xeon).", "optB88-vdW single point on a slab in our DFT code, with a search for lower electronic states, 2 runs (96 to 101 atoms): 78 to 230 s each on 16 vCPUs (AMD EPYC, Intel Xeon).", "RPBE single point on a slab in our DFT code, with a search for lower electronic states, 2 runs (96 to 101 atoms): 113 to 153 s each on 16 vCPUs (AMD EPYC, Intel Xeon).", "searches for saddles and their ends with a learned potential, and not DFT (101 atoms): 33 s on one shared H100.", "rev-vdW-DF2 force constants of an adsorbate by finite differences in our DFT code (101 atoms): 1,398 s on 16 vCPUs (Intel Xeon)."]}